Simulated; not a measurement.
{"formula": "WCl4", "space_group": "P-1", "property": "electronic permittivity and Born charges", "method": {"name": "HSE06 perturbation theory, with the ions held, on the structure from r²SCAN+U+rVV10 (U = 3 eV on W), in its magnetic order", "program": "dft", "known_error": "In our tests of HSE06 on 15 magnetic insulators, beside four in which it gave no value or didn't finish, the electronic permittivity was typically 6% from the measured one, and no crystal's mean error was much over 10%, except in two compounds of Eu, whose values were 20 and 51% too high, but no tested crystal was made of layers or chains or had a moment on a 4d or 5d metal."}, "notes": ["The indices and the reflectance, at normal incidence, hold well below the gap and above the vibrations, and the polarisability is by Clausius and Mossotti's relation. A single permittivity is a mean over directions, and the single index and the reflectance follow from the mean electronic permittivity. The principal indices are listed lowest first, and the birefringence is their spread.", "Tensors have x along a and y in the plane of a and b, and a Born tensor is that of the atom at its site's listed position, with a row for each direction of the field. An element's sites are numbered in the structure's order.", "The structure's stability wasn't tested in HSE06.", "The values leave out spin–orbit coupling.", "The remaining notes are on the crystal's structure and ground state.", "The magnetic orders were compared without spin–orbit coupling, which is strong on W, and can change which is lowest.", "r²SCAN+U+rVV10 can choose the wrong magnetic order, or give one to a crystal that really has none.", "With a U, an order of the d orbitals can distort a crystal far more than it really does."], "caution": "Some of these results are doubtful; see the notes after them.", "structure": {"cell": {"a": 6.724, "b": 6.839, "c": 6.901, "alpha": 104.88, "beta": 106.7, "gamma": 115.57}, "sites": [["W", "2i", 0.2459, 0.2465, 0.0004], ["Cl", "2i", 0.0221, 0.7996, 0.8192], ["Cl", "2i", 0.0363, 0.7713, 0.3012], ["Cl", "2i", 0.4701, 0.7349, 0.6989], ["Cl", "2i", 0.4792, 0.6938, 0.1745]], "relaxed_in": "r²SCAN+U+rVV10 (U = 3 eV on W)", "starting_structure": "a calculated one from the Materials Project"}, "values": {"electronic_permittivity": 3.9, "refractive_index": 1.98, "principal_refractive_indices": [1.763, 2.0, 2.145], "birefringence": 0.382, "reflectance_below_the_gap": 0.108, "electronic_polarisability_Å3_per_formula_unit": 14.5, "electronic_permittivity_tensor": [[3.89, 0.53, 0.33], [0.53, 4.2, -0.3], [0.33, -0.3, 3.63]], "born_charges_e": [{"site": "W", "mean": 3.79, "tensor": [[4.03, 1.03, 0.64], [1.23, 3.94, -1.02], [0.69, -0.86, 3.39]]}, {"site": "Cl1", "mean": -0.89, "tensor": [[-1.0, -0.71, 0.31], [-0.73, -1.33, -0.01], [0.31, -0.03, -0.34]]}, {"site": "Cl2", "mean": -0.97, "tensor": [[-0.98, 0.24, -0.65], [0.18, -0.58, 0.53], [-0.64, 0.48, -1.35]]}, {"site": "Cl3", "mean": -0.96, "tensor": [[-0.99, 0.22, -0.64], [0.17, -0.55, 0.5], [-0.67, 0.45, -1.35]]}, {"site": "Cl4", "mean": -0.97, "tensor": [[-1.07, -0.77, 0.34], [-0.85, -1.48, 0.01], [0.31, -0.04, -0.36]]}]}, "ground_state": {"method": "r²SCAN+U+rVV10", "program": "dft", "energy_above_hull_meV_per_atom": 31, "magnetic_order": "antiferromagnetic"}, "notes_on_the_results": {"notes": ["Where the gap without exact exchange is narrow or closed, as it is here, HSE06's electronic permittivity can be far off.", "The remaining notes are on the crystal's structure and ground state.", "The crystal's relaxation began in space group C2/m with 10 atoms in the primitive cell, and didn't keep that symmetry.", "Another structure of this formula, one built by analogy with a form of MoCl₄, in space group P2/c, lies 29 meV per atom below the crystal.", "A U works against bonds between atoms of Mo or W, and favours moments in their place. In this crystal, atoms of Mo or W have moments, and their polyhedra share edges or faces. Not all such neighbours really bond. But if these do, their moments, their couplings and the gap may be false, and a form with shorter bonds may be more stable.", "The gap in r²SCAN+U+rVV10 may be too narrow, but a U on Mo or W can also open a gap in a crystal that is really a metal."]}, "run_times": {"this_property": ["HSE06 single point (20 atoms, 18 k-points, spin-polarised): 27 min on 16 vCPUs (Intel Xeon).", "HSE06 DFPT permittivity and Born charges with their ground state (20 atoms, 18 k-points, spin-polarised): 85 min on 32 vCPUs (Intel Xeon).", "Together these used 53 vCPU-hours."]}}